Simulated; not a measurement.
{"formula": "C10H16N2O8Pd", "space_group": "P1", "property": "Bader charges", "method": {"name": "r²SCAN+rVV10, with Bader's analysis of the density", "program": "our DFT code", "known_error": "In our tests on over 100 crystals, our DFT code's and VASP's mean charges of an element differed by 0.01 e in the median, and by about 0.3 e at most, in perchlorates, where our DFT code's match a calculation with all the electrons."}, "notes": ["Sites are numbered by element in the order of the structure's list, and are given only where an element's atoms differ by 0.05 e or more.", "A Bader charge is not an oxidation state: in a salt it's usually smaller, and in an alloy it also counts how the atoms share the space.", "Our own script averages the atoms' charges, and gives any maximum of the density on a bond between two like atoms of a non-metal or metalloid to those atoms.", "The remaining notes are on the crystal's structure and ground state.", "In a crystal of molecules, the gap in r²SCAN+rVV10 was typically 35 to 45% narrower than by G₀W₀ in our tests."], "structure": {"cell": {"a": 4.812, "b": 5.112, "c": 13.15, "alpha": 92.73, "beta": 100.62, "gamma": 104.94}, "sites": [["N", "1a", 0.0037, 0.0105, 0.0021], ["N", "1a", 0.1488, 0.4151, 0.8167], ["H", "1a", -0.0354, 0.2576, 0.7871], ["H", "1a", 0.0959, 0.8152, 0.1345], ["H", "1a", 0.1813, 0.1771, 0.0286], ["H", "1a", 0.2655, 0.8567, 0.5621], ["H", "1a", 0.2997, 0.3356, 0.8607], ["H", "1a", 0.3075, 0.4067, 0.3458], ["H", "1a", 0.4212, 0.4268, 0.7059], ["H", "1a", 0.5506, 0.1717, 0.4612], ["H", "1a", 0.5843, 0.0716, 0.12], ["H", "1a", 0.6195, 0.7242, 0.2502], ["H", "1a", 0.8379, 0.0829, 0.9636], ["H", "1a", 0.8821, 0.647, 0.6682], ["H", "1a", 0.9488, 0.2504, 0.1748], ["H", "1a", 0.8954, 0.3237, 0.6208], ["H", "1a", 0.9692, 0.9249, 0.3107], ["H", "1a", 0.9146, 0.6909, 0.4923], ["Pd", "1a", 0.0722, 0.7137, 0.9074], ["C", "1a", 0.0238, 0.5358, 0.6401], ["C", "1a", 0.1065, 0.656, 0.5426], ["C", "1a", 0.2393, 0.487, 0.4805], ["C", "1a", 0.278, 0.5414, 0.7305], ["C", "1a", 0.4579, 0.8318, 0.7684], ["C", "1a", 0.6173, 0.0923, 0.3263], ["C", "1a", 0.68, 0.603, 0.044], ["C", "1a", 0.76, 0.934, 0.264], ["C", "1a", 0.794, 0.0475, 0.1606], ["C", "1a", 0.9053, 0.8702, 0.0908], ["O", "1a", 0.2041, 0.5234, 0.3808], ["O", "1a", 0.3737, 0.3292, 0.5192], ["O", "1a", 0.4005, 0.9434, 0.8501], ["O", "1a", 0.458, 0.2285, 0.2858], ["O", "1a", 0.462, 0.5069, 0.0805], ["O", "1a", 0.6429, 0.9561, 0.7217], ["O", "1a", 0.6694, 0.07, 0.4268], ["O", "1a", 0.7362, 0.4856, 0.9635]], "relaxed_in": "r²SCAN+rVV10", "starting_structure": "a measured one from the Crystallography Open Database"}, "values": {"mean_charges_e": {"N": -1.09, "H": 0.24, "Pd": 0.84, "C": 0.73, "O": -1.23}, "charges_of_unlike_sites_e": {"H1": 0.48, "H2": 0.07, "H3": 0.48, "H4": 0.1, "H5": 0.46, "H6": 0.65, "H7": 0.08, "H8": 0.65, "H9": 0.04, "H10": 0.1, "H11": 0.45, "H12": 0.06, "H13": 0.03, "H14": 0.05, "H15": 0.06, "H16": 0.06, "C1": 0.01, "C2": 0.0, "C3": 1.64, "C4": 0.31, "C5": 1.68, "C6": 1.65, "C7": 1.7, "C8": -0.01, "C9": 0.04, "C10": 0.32, "O1": -1.24, "O2": -1.26, "O3": -1.16, "O4": -1.26, "O5": -1.25, "O6": -1.26, "O7": -1.23, "O8": -1.16}, "mean_basin_volumes_Å3": {"N": 11.4, "H": 4.5, "Pd": 17.8, "C": 6.5, "O": 15.6}}, "ground_state": {"method": "r²SCAN+rVV10", "program": "our DFT code", "energy_above_hull_meV_per_atom": 139, "magnetic_order": "none"}, "run_times": {"this_property": ["Our DFT code, r²SCAN+rVV10 single point with Bader charges (37 atoms, 160 k-points): 48 s on 16 vCPUs (AMD EPYC)."]}}